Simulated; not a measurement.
{"formula": "CrThSe3", "space_group": "Pnma", "property": "relaxed structure and formation energy", "method": {"name": "r²SCAN", "program": "our DFT code", "known_error": "On compounds other than oxides and halides in our tests, it missed measured formation enthalpies by 0.06 eV per atom and volumes by 1.6% on average. Its competing phases and elements may have used any of our builds. Put on one zero, their energies agreed within 0.13 meV per atom in nine of ten, but about one magnetic run in fifty ended in another state."}, "notes": ["A learned potential took the relaxation's first steps, and DFT finished it. No distortion of lower symmetry was looked for, except any that an order of spins or orbitals brings, so the crystal may be unstable against one.", "The values with spin–orbit coupling rest on a further run, with no atom moved and the spins started along c. All the others leave it out. In our tests on ThN and ThTe, the coupling raised the formation energy by 0.01 eV per atom in our DFT code, but by 0.06 and 0.03 in VASP.", "The hull is built from a list of measured and predicted phases of these elements, in the same method. Most of those were relaxed by a learned potential and then loosely by DFT, which in a few left the potential's cell as it was.", "In our tests the cohesive energies of 22 transition metals missed by 0.4 eV per atom on average, and a compound carries its elements' errors in proportion.", "In our tests the cohesive energies of Th to Cm missed by up to 1 eV per atom.", "A label such as Se1 counts that element's sites, in the structure's order.", "Thorium has no stable isotope, so this crystal is radioactive.", "r²SCAN can choose the wrong magnetic order, or give one to a crystal that really has none.", "r²SCAN puts the magnetic metals Cr, Fe and Co too low in energy beside many of their compounds, so this crystal's energy above the hull may be too high."], "caution": "Some of these results are doubtful; see the notes after them.", "structure": {"cell": {"a": 7.791, "b": 9.353, "c": 6.545}, "sites": [["Cr", "4a", 0, 0, 0], ["Th", "4c", 0.1213, 0.25, 0.448], ["Se", "4c", 0.4587, 0.25, 0.6428], ["Se", "8d", 0.1677, 0.5579, 0.6714]], "relaxed_in": "r²SCAN", "before_relaxation": {"source": "a calculated one from the Materials Project", "space_group": "Pnma", "cell": {"a": 7.754, "b": 9.377, "c": 6.519}, "sites": [["Cr", "4a", 0, 0, 0], ["Th", "4c", 0.121, 0.25, 0.4434], ["Se", "4c", 0.4592, 0.25, 0.6413], ["Se", "8d", 0.1723, 0.5561, 0.6676]]}}, "values": {"formation_energy_eV_per_atom": -1.515, "energy_above_hull_meV_per_atom": 3, "cohesive_energy_eV_per_atom": 4.92, "band_gap_eV": 0.38, "gap_is_direct": false, "least_direct_gap_eV": 0.47, "density_g_per_cm3": 7.26, "volume_Å3_per_atom": 23.84, "magnetic_order": "ferromagnetic", "kind_of_order_is_decided_in_this_method": true, "net_moment_μB_per_formula_unit": 4.0, "formation_energy_with_spin_orbit_eV_per_atom": -1.512, "band_gap_with_spin_orbit_eV": 0.38, "dimensions_of_bonding": 3, "is_polar": false, "nearest_neighbours_Å": {"Cr–Se": 2.54, "Th–Se": 2.92}, "neighbours": {"Cr": "6 Se (2 at 2.54, 2 at 2.57 and 2 at 2.87 Å) [CrSe₆ octahedron, uneven bonds, angles 85 to 95°]", "Th": "8 Se at 2.92 to 3.25 Å [1 more Se at 4.07 Å]", "Se1": "2 Cr at 2.54 Å (134° apart) and 2 Th at 2.92 and 2.96 Å", "Se2": "2 Cr at 2.57 and 2.87 Å and 3 Th (1 at 2.99, 1 at 3.03 and 1 at 3.25 Å)"}, "shortest_distances_of_other_pairs_Å": {"Cr–Th": 3.78}, "lowest_mixture_of_other_formulas": [{"formula": "CrTh8Se17", "space_group": "C2/m", "share_of_atoms": 0.65, "formation_energy_eV_per_atom": -1.946, "structure_is_by_analogy": true}, {"formula": "Cr3Se4", "space_group": "C2/m", "share_of_atoms": 0.306, "formation_energy_eV_per_atom": -0.826, "structure_is_from": "the Materials Project"}, {"formula": "Cr", "share_of_atoms": 0.044}], "energy_above_that_mixture_meV_per_atom": 3}, "notes_on_the_results": {"notes": ["Through its 6 Se, Cr shares faces with 2 Th, edges with 4 Th, and corners with 6 Cr (Cr–Se–Cr 134 to 138°) and 2 Th. Through its 8 Se, Th shares faces with 2 Cr, edges with 4 Cr and 4 Th, and corners with 2 Cr and 6 Th.", "The formation energy is relative to antiferromagnetic bcc Cr, fcc Th and trigonal Se.", "Learned potentials relaxed some other structures of this formula and put them higher, and DFT didn't calculate them, so one may still be lower. The nearest is in space group Cmcm, and is estimated to lie about 20 meV per atom higher.", "The relaxed crystal is itself among the listed phases, one from the Materials Project, and the Materials Project or the COD lists a sample in its space group.", "The band gap is indirect, from a point near k = (0, 0, 0.26) to a point near k = (0, 0, 0.44). At their nearest, the two edges' k-points lie 0.18 Å⁻¹ apart. Both edges of the gap belong to the majority spin. The least direct gap within one spin lies at a point near k = (0, 0, 0.33). Here k is in the reciprocal axes of the conventional cell.", "Without a U, the gap in r²SCAN of a compound with moments on an open d shell can be several times too narrow."]}, "run_times": {"relaxation_and_ground_state": ["Our DFT code, r²SCAN single point (20 atoms, 24 k-points, spin-polarised): 32 s on 4 vCPUs (AMD EPYC).", "Our DFT code, r²SCAN single point, 27 runs (spin-polarised): from 10 s (20 atoms, 54 k-points, light settings) to 3.3 min (80 atoms, 32 k-points) on 16 vCPUs, summing to 21 min.", "Our DFT code, r²SCAN relaxation, 4 runs (spin-polarised): from 45 s (20 atoms, 54 k-points, 6 steps) to 4.6 min (80 atoms, 12 k-points, 6 steps) on 16 vCPUs (AMD EPYC), summing to 8.6 min.", "Our DFT code, r²SCAN single point with band energies, 4 runs (20 atoms, spin-polarised): from 28 s (24 k-points, bands at 23 k-points) to 71 s (128 k-points, bands at 35 k-points) on 16 vCPUs (AMD EPYC), summing to 3.4 min.", "Our DFT code, r²SCAN+SOC single point with band energies (20 atoms, 24 k-points, bands at 23 k-points): 6.8 min on 16 vCPUs (AMD EPYC).", "Together these used 11 vCPU-hours."]}}